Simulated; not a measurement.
{"formula": "Cu3Si", "space_group": "Pm-3n", "property": "plasma frequency and Fermi velocity", "method": {"name": "r²SCAN", "program": "The DFT code and BoltzTraP2 26.3.1", "known_error": "In our tests on 28 metals, its plasma frequencies missed the measured ones by 13% in the median and were mostly too high, most of all in the magnets Fe and FeSn, at 1.7 and 2.6 times the measured."}, "notes": ["BoltzTraP2 interpolated the bands from 91 irreducible k-points. The sums over the Fermi surface are at 300 K, without spin–orbit coupling. The plasma frequency is Drude's, unscreened. All electrons are taken to have one mean free path λ, which isn't calculated. Correlations that make electrons heavier are left out."], "caution": "The crystal's structure or ground state is in some doubt; see the notes after the results.", "values": {"plasma_frequency_eV": 5.22, "rms_fermi_velocity_1e5_m_per_s": 5.97, "resistivity_times_mean_free_path_1e-16_ohm_m2": 12.5}, "structure": {"cell": {"a": 4.552}, "sites": [["Cu", "6c", 0.25, 0, 0.5], ["Si", "2a", 0, 0, 0]], "relaxed_in": "r²SCAN", "starting_structure": "a calculated one from the Alexandria database"}, "ground_state": {"method": "r²SCAN", "program": "dft", "energy_above_hull_meV_per_atom": 73, "magnetic_order": "none"}, "notes_on_the_results": {"notes": ["On their own k-mesh, these sums have 0.34 states per eV and atom at the Fermi level.", "The remaining notes are on the crystal's structure and ground state.", "Another structure of this formula, one built by analogy in space group Pmmn, lies 60 meV per atom below the crystal."]}, "run_times": {"this_property": ["r²SCAN single point with band energies, 4 runs (8 atoms, 500 k-points): from 7 s (bands at 40 k-points) to 10 s (bands at 91 k-points) on 4 vCPUs (Intel Xeon), summing to 34 s.", "r²SCAN single point with band energies (8 atoms, 500 k-points, bands at 320 k-points): 10 s on 16 vCPUs (Intel Xeon).", "BoltzTraP2, band interpolation and Boltzmann transport, 2 runs (8 atoms): 13 s (3 bands, 40 irreducible k-points) and 17 s (4 bands, 91 irreducible k-points) on 4 vCPUs (AMD EPYC).", "Together these used 6.9 vCPU-minutes."]}}